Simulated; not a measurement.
{"formula": "Sb2S3", "space_group": "Pnma", "property": "core-level binding energy in X-ray photoemission", "of": {"line": "S 2p3/2"}, "method": {"name": "HSE06 without the valence electrons' spin–orbit coupling, with a core electron taken out of one atom in a supercell of 60 atoms, and the valence electrons relaxed (ΔSCF)", "program": "our DFT code", "known_error": "In our tests without moments, this calculation in HSE06 missed 25 measured lines of B to Ti by 0.45 eV on average, mostly on the low side."}, "notes": ["The hole leaves the supercell charged. Our DFT code adds 0.16 eV for its periodic images, with the electrons' permittivity of 7.7 to 13.6 that it gives in r²SCAN.", "Counted from the valence band's top, an energy tells as much of that top as of the atom's charge, and a spectrum that is counted from the Fermi level would lie higher.", "The sites of S are numbered as the structure lists them, and a value without a site is the mean over its atoms.", "The energies are the calculation's own, with no measured line to set their scale. In the supercell, our DFT code's search for a lower state of the electrons was off. Satellites, vibrations and surfaces are left out.", "The remaining notes are on the crystal's structure and ground state.", "The gap in r²SCAN+rVV10 is typically 20 to 30% too narrow, by our tests."], "caution": "The crystal's structure or ground state is in some doubt; see the notes after the results.", "values": {"binding_energy_from_the_valence_band_top_eV": 160.33, "binding_energy_from_the_valence_band_top_by_site_eV": {"S1": 160.34, "S2": 160.35, "S3": 160.3}, "counted_from": "the valence band's top"}, "structure": {"cell": {"a": 11.479, "b": 3.842, "c": 11.215}, "sites": [["Sb", "4c", 0.0289, 0.25, 0.1732], ["Sb", "4c", 0.3526, 0.25, 0.965], ["S", "4c", 0.0496, 0.25, 0.6223], ["S", "4c", 0.2045, 0.25, 0.3091], ["S", "4c", 0.376, 0.25, 0.5608]], "relaxed_in": "r²SCAN+rVV10", "starting_structure": "a calculated one from the Materials Project"}, "ground_state": {"method": "r²SCAN+rVV10", "program": "our DFT code", "energy_above_hull_meV_per_atom": 0, "magnetic_order": "none"}, "notes_on_the_results": {"notes": ["The same calculation in plain r²SCAN gives a mean of 162.58 eV. Part of that difference is the core's own, and alike in all of the element's crystals.", "The remaining notes are on the crystal's structure and ground state.", "The crystal's relaxation began in space group Pmn2_1 with 20 atoms in the primitive cell, and ended within 0.03 Å of the higher symmetry of space group Pnma.", "Only estimates put some other structures of this formula higher, so one may still be lower. They rest partly on a stored DFT result in ABINIT's r²SCAN, shifted by a fit to the scale of our DFT code's r²SCAN+rVV10, and partly on a structure that a learned potential relaxed, and DFT didn't."]}, "run_times": {"this_property": ["Our DFT code, HSE06 single point (20 atoms, 24 k-points): 34 s on 16 vCPUs (AMD EPYC).", "Our DFT code, r²SCAN DFPT permittivity and Born charges with their ground state (20 atoms, 40 k-points, further k-points of its own for the field's response): 84 s on 16 vCPUs (AMD EPYC).", "pydefect, image-charge correction: 2 s on 4 vCPUs (AMD EPYC).", "Our DFT code, HSE06 ΔSCF core-level binding energy from a ground state and a spin-polarised core-hole run, 3 runs (60 atoms, 8 k-points): 65 to 76 min each on 32 vCPUs (Intel Xeon), summing to 3.5 h.", "Our DFT code, r²SCAN+rVV10 single point (20 atoms, 24 k-points): 13 s on 4 vCPUs (AMD EPYC).", "Our DFT code, r²SCAN single point (20 atoms, 24 k-points): 13 s on 4 vCPUs (AMD EPYC).", "Our DFT code, r²SCAN ΔSCF core-level binding energy from a ground state and a spin-polarised core-hole run, 3 runs (60 atoms, 8 k-points): 96 s to 2.3 min each on 16 vCPUs (AMD EPYC), summing to 6.1 min.", "Together these used 113 vCPU-hours."]}}